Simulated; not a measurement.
{"formula": "LaWN3", "space_group": "R3c", "property": "Seebeck coefficient against doping and temperature", "of": {"carriers": "electrons"}, "method": {"name": "Boltzmann equation at a constant relaxation time, on HSE06's bands with spin–orbit coupling, as our own script fitted them to its levels and r²SCAN's", "program": "The DFT code and BoltzTraP2 26.3.1", "known_error": "In our only tests with gaps over 1 eV in r²SCAN, on three oxides and TiCoSb, whose gaps reach 2.2 eV, it fell short of all 14 measured coefficients, typically by a third."}, "notes": ["BoltzTraP2 interpolated the bands from 499 k-points that symmetry leaves distinct, and misses further points near the edges by about 1 meV.", "Each mass is that of one parabolic band with as many electrons and the same conductivity or Seebeck coefficient.", "The values without an axis are for grains of all orientations side by side.", "While one sign of carrier conducts, the coefficient depends on how the relaxation time changes with energy, and not on its length. The second set of values has scattering in proportion to the density of states, which in doped crystals missed measurements by more, nearly always falling short, and sometimes had the wrong sign.", "Doping only moves the Fermi level in the static crystal's bands, which is crude at 10²¹ per cm³. Phonon drag and polarons are left out, and whether the crystal can be so doped or so heated isn't calculated.", "The remaining notes are on the crystal's structure and ground state.", "The gap in r²SCAN is typically 20 to 30% too narrow, by our tests."], "caution": "Some of these results are doubtful; see the notes after them.", "structure": {"cell": {"a": 5.681, "c": 13.925}, "sites": [["La", "6a", 0, 0, 0], ["W", "6a", 0, 0, 0.2479], ["N", "18b", 0.0006, 0.4511, 0.0186]], "relaxed_in": "r²SCAN", "starting_structure": "a calculated one from the Materials Project"}, "values": {"net_doping_per_cm3": [1e+18, 1e+19, 1e+20, 1e+21], "seebeck_coefficient_microvolt_per_K": {"300 K": [-623, -424, -227, -64], "600 K": [-694, -496, -299, -120], "900 K": [-741, -543, -345, -158]}, "seebeck_coefficient_with_scattering_by_density_of_states_microvolt_per_K": {"300 K": [-608, -410, -215, -31], "600 K": [-664, -466, -267, -80], "900 K": [-701, -503, -305, -116]}, "seebeck_coefficient_by_axis_microvolt_per_K": {"a": {"300 K": [-624, -426, -229, -66], "600 K": [-697, -499, -302, -121], "900 K": [-742, -544, -346, -157]}, "c": {"300 K": [-620, -422, -224, -61], "600 K": [-690, -492, -295, -117], "900 K": [-739, -541, -344, -159]}}, "conductivity_over_relaxation_time_1e18_per_ohm_m_s": {"300 K": [0.03, 0.3, 3.0, 29], "600 K": [0.029, 0.29, 2.9, 29], "900 K": [0.028, 0.28, 2.8, 27]}, "conductivity_over_relaxation_time_by_axis_1e18_per_ohm_m_s": {"a": {"300 K": [0.026, 0.27, 2.7, 27], "600 K": [0.027, 0.27, 2.7, 27], "900 K": [0.026, 0.26, 2.6, 25]}, "c": {"300 K": [0.036, 0.36, 3.6, 34], "600 K": [0.035, 0.35, 3.5, 33], "900 K": [0.033, 0.33, 3.3, 31]}}, "undoped_seebeck_coefficient_microvolt_per_K": {"900 K": -203}, "undoped_seebeck_coefficient_with_scattering_by_density_of_states_microvolt_per_K": {"900 K": -436}, "undoped_seebeck_coefficient_by_axis_microvolt_per_K": {"a": {"900 K": -165}, "c": {"900 K": -269}}, "undoped_conductivity_over_relaxation_time_1e18_per_ohm_m_s": {"900 K": 0.00014}, "undoped_conductivity_over_relaxation_time_by_axis_1e18_per_ohm_m_s": {"a": {"900 K": 0.00013}, "c": {"900 K": 0.00015}}, "undoped_carriers_of_each_sign_per_cm3": {"900 K": 2800000000000000.0}, "fermi_level_above_the_conduction_band_bottom_eV": {"300 K": [-0.13, -0.07, 0.0, 0.14], "600 K": [-0.3, -0.18, -0.06, 0.12], "900 K": [-0.49, -0.31, -0.13, 0.1]}, "conductivity_mass_in_electron_masses": {"300 K": [0.95, 0.95, 0.95, 0.96], "600 K": [0.96, 0.96, 0.96, 0.99], "900 K": [0.99, 0.99, 0.99, 1.0]}, "seebeck_mass_in_electron_masses": {"300 K": [2.7, 2.7, 2.6, 2.2], "600 K": [2.4, 2.4, 2.3, 2.2], "900 K": [2.3, 2.3, 2.3, 2.2]}, "highest_power_factor_over_relaxation_time_1e10_W_per_m_K2_s": {"300 K": 17, "600 K": 41, "900 K": 68}, "doping_at_that_power_factor_per_cm3": {"300 K": 2e+20, "600 K": 7e+20, "900 K": 1e+21}, "seebeck_coefficient_at_that_power_factor_microvolt_per_K": {"300 K": -162, "600 K": -145, "900 K": -158}, "gap_of_these_bands_eV": 1.91}, "ground_state": {"method": "r²SCAN", "program": "dft", "energy_above_hull_meV_per_atom": 0, "magnetic_order": "none"}, "notes_on_the_results": {"notes": ["The bands are r²SCAN's, corrected by a fit to HSE06's own levels at 54 k-points. Near the edges the fit misses a point that is left out of it by about 3 meV, on average.", "The bands have a gap of 1.91 eV, against a gap of 1.37 eV in r²SCAN with spin–orbit coupling. HSE06 places f bands only roughly, so these results would be unreliable if the narrow f bands of La lay near a band edge, which this calculation doesn't tell.", "Within 0.3 eV of their bottom, the conduction bands have minima at a point near k = (0.13, 0.12, 0.01) (one valley, in one spin–orbit branch), at a point near k = (0, 0.14, 0.14) (6 valleys, in one spin–orbit branch, 0.17 eV higher) and at Γ (one valley, in one spin–orbit branch, 0.22 eV higher). Here k is in the reciprocal axes of the conventional cell. Valleys with a barrier of under 15 meV between them count as one. Where the coupling parts the spins, a valley that is named for a point may lie beside it.", "The undoped values hang on the gap, and the coefficient above all on the assumption that electrons and holes have the same relaxation time. At 900 K they hold only for a perfect crystal, since a real one's defects can outnumber so few carriers. At 900 K the coefficient can be tens of μV/K off, since the sums count no state over 18 kT from the Fermi level. At 300 and 600 K the gap is too wide for the sums to give them.", "The highest power factor is sought among the dopings of 10¹⁷ to 10²¹ per cm³ that give the coefficient the carriers' own sign, and leave the Fermi level within 0.5 eV of the gap. At 900 K it is still rising at one of those limits."]}, "run_times": {"this_property": ["r²SCAN+SOC single point with band energies, 6 runs (10 atoms, 4×4×4 k-mesh): from 11 s (bands at 22 k-points) to 50 s (bands at 113 k-points) on 16 vCPUs, summing to 2.4 min.", "r²SCAN+SOC single point with band energies, 2 runs (10 atoms, 4×4×4 k-mesh): 15 s (bands at 6 k-points) and 21 s (bands at 1 k-point) on 4 vCPUs (Intel Xeon).", "Gaussian-process model of a hybrid's correction to the bands, 3 runs: 4 s each on 4 vCPUs (AMD EPYC), summing to 12 s.", "HSE06+SOC single point with band energies, 2 runs (10 atoms, 3×3×3 k-mesh, light settings): 94 s (bands at 20 k-points) and 2.3 min (bands at 28 k-points) on 16 vCPUs.", "BoltzTraP2, band interpolation and Boltzmann transport (10 atoms, 16 bands, 499 irreducible k-points): 10 s on 4 vCPUs (AMD EPYC).", "BoltzTraP2, band interpolation and search for valleys (10 atoms, 16 bands, 499 irreducible k-points): 4 s on 4 vCPUs (AMD EPYC).", "Together these used 1.7 vCPU-hours."]}}